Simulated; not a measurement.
{"formula": "NiPd2", "space_group": "C2/m", "property": "electric field gradients and quadrupole couplings", "method": {"name": "r²SCAN", "program": "our DFT code", "known_error": "In our tests on 74 crystals, none a known magnet or with a U, 83 quadrupole couplings lay typically 10% from the measured ones, but small ones can be far off, and in four salts with nearly degenerate d orbitals Fe's Mössbauer splittings were mostly 1.6 to 3 times too large."}, "notes": ["The gradients are for atoms at rest. Vzz is the tensor's principal value of largest size. A coupling is the size of eQVzz/h, for the isotope's tabulated quadrupole moment Q (Stone, IAEA, INDC(NDS)-0833, 2021). A site's number counts its element's sites in the structure's order.", "The gradient at Ni is less sure than the known error says. In our repeats of gradients over 0.3 × 10²¹ V/m² that passed our other checks, our DFT code's and VASP's sizes differed by over a quarter at 17 of 48 sites of Ni and 12 of 44 of Ir, against 4% of all others.", "The gradients are those of the magnetic state, whose order, uneven filling of the orbitals or slight distortion can give a site a gradient or an asymmetry that the structure's symmetry forbids. Where it makes a site's atoms differ, the largest is given. An NQR line leaves out the hyperfine field of that order, which would split it.", "The remaining notes are on the crystal's structure and ground state.", "r²SCAN can give a metal moments that are too large, or that the real one lacks, and can choose the wrong order."], "caution": "Some of these results are doubtful; see the notes after them.", "structure": {"cell": {"a": 10.222, "b": 2.722, "c": 6.225, "beta": 106.81}, "sites": [["Ni", "4i", 0.1442, 0, 0.028], ["Pd", "4i", 0.195, 0, 0.6495], ["Pd", "4i", 0.4753, 0, 0.7199]], "relaxed_in": "r²SCAN", "starting_structure": "a calculated one from the Alexandria database"}, "values": {"sites": {"Ni": {"Vzz_1e21_V_per_m2": 1.19, "asymmetry": 0.55, "Vzz_axis": "at 55° to its shortest bond (to Pd)", "isotope": "61Ni", "quadrupole_coupling_size_MHz": 4.65, "highest_NQR_line_MHz": 2.44}, "Pd1": {"Vzz_1e21_V_per_m2": 3.73, "asymmetry": 0.35, "isotope": "105Pd", "quadrupole_coupling_size_MHz": 59.6, "highest_NQR_line_MHz": 17.5}, "Pd2": {"Vzz_1e21_V_per_m2": 3.44, "asymmetry": 0.36, "isotope": "105Pd", "quadrupole_coupling_size_MHz": 55.0, "highest_NQR_line_MHz": 16.1}}}, "ground_state": {"method": "r²SCAN", "program": "our DFT code", "energy_above_hull_meV_per_atom": 30, "magnetic_order": "ferromagnetic"}, "notes_on_the_results": {"notes": ["By Löwdin's projections, Ni's d orbitals hold 8.64 electrons, and dxy + dx²−y² − (dxz + dyz)/2 − dz² is +0.09, with z along the axis of Vzz. These counts move charge from anions to cations, so they compare only between sites with like neighbours, and to about 0.03 electron. A positive imbalance makes Vzz more positive, but uneven p orbitals, which aren't counted, often outweigh it.", "The gradient at Pd1 and Pd2 is what is left of large parts that cancel. In our repeats of gradients over 0.3 × 10²¹ V/m² that passed our other checks, our DFT code's and VASP's sizes differed by over a quarter at 3 of 36 sites of Pd and 12 of 55 of Pt.", "At Pd1 and Pd2, a coarser mesh of k-points may change the gradient by up to a quarter, or by 0.04 × 10²¹ V/m² where it is small.", "The remaining notes are on the crystal's structure and ground state.", "Another structure of this formula, one from Alexandria in space group I4/mmm, lies 26 meV per atom below the crystal."]}, "run_times": {"this_property": ["Our DFT code, r²SCAN single point with electric field gradients, 2 runs (6 atoms, spin-polarised): 1.8 min (2,304 k-points) and 4.1 min (5,400 k-points) on 16 vCPUs (AMD EPYC).", "Our DFT code, r²SCAN single point (6 atoms, 1,152 k-points, spin-polarised): 60 s on 16 vCPUs (AMD EPYC).", "Together these used 1.8 vCPU-hours."]}}